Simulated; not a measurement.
{"formula": "Li3TbDy2S6", "space_group": "C2/m", "property": "relaxed structure and formation energy", "method": {"name": "r²SCAN", "program": "our DFT code", "known_error": "On compounds of trivalent lanthanides with 4f in the core in our tests, it missed measured volumes by 1.5% and five formation enthalpies by 0.1 eV per atom on average. Its competing phases and elements may have used any of our builds. Put on one zero, their energies agreed within 0.13 meV per atom in nine of ten, but about one magnetic run in fifty ended in another state."}, "notes": ["A learned potential took the relaxation's first steps, and DFT finished it. No distortion of lower symmetry was looked for, except any that an order of spins or orbitals brings, so the crystal may be unstable against one.", "The hull is built from a list of measured and predicted phases of these elements, in the same method. Most of those were relaxed by a learned potential and then loosely by DFT, which in a few left the potential's cell as it was.", "A label such as Li1 counts that element's sites, in the structure's order.", "The formation energy is relative to bcc Li, hcp Tb (taken without spin, though weak 5d moments would lower that metal by about 20 meV per atom in r²SCAN with 4f frozen), hcp Dy (taken without spin, though weak 5d moments would lower that metal by about 20 meV per atom in r²SCAN with 4f frozen) and orthorhombic S₈.", "Our list of phases has no other structure of this formula, so none was compared.", "Tb and Dy are calculated as trivalent, with their 4f electrons held in the core, so those moments and levels are left out. Their PAW files are pslibrary's, regenerated with an added f projector that was set by agreement with VASP.", "Holding 4f in the core leaves false steps in formation energy from one lanthanide to the next. The energy above the hull mostly cancels these steps. A frozen 4f shell overstates the lanthanides' contraction. In our r²SCAN tests against measured cells, insulators' volumes were typically 2% too large with Pr or Nd and 1 to 2% too small with Dy to Tm, against 0.5% too large with Y, La or Lu.", "The gap in r²SCAN is usually too narrow, but the 4f levels that are left out, above all Pr's and Tb's, can really lie inside a wide gap, and make the real one narrower still."], "structure": {"cell": {"a": 6.773, "b": 11.731, "c": 6.572, "beta": 110.09}, "sites": [["Li", "2a", 0, 0, 0], ["Li", "4g", 0, 0.3326, 0], ["Tb", "2d", 0, 0.5, 0.5], ["Dy", "4h", 0, 0.1666, 0.5], ["S", "4i", 0.2487, 0, 0.75], ["S", "8j", 0.2494, 0.1673, 0.2503]], "relaxed_in": "r²SCAN", "before_relaxation": {"source": "a calculated one from the Alexandria database", "space_group": "C2/m", "cell": {"a": 6.79, "b": 11.761, "c": 6.576, "beta": 110.12}, "sites": [["Li", "2a", 0, 0, 0], ["Li", "4g", 0, 0.3329, 0], ["Tb", "2d", 0, 0.5, 0.5], ["Dy", "4h", 0, 0.1666, 0.5], ["S", "4i", 0.2491, 0, 0.7509], ["S", "8j", 0.2492, 0.1673, 0.2493]]}}, "values": {"formation_energy_eV_per_atom": -2.124, "energy_above_hull_meV_per_atom": 0, "band_gap_eV": 2.31, "gap_is_direct": false, "least_direct_gap_eV": 2.8, "density_g_per_cm3": 4.72, "volume_Å3_per_atom": 20.43, "magnetic_order_without_4f_moments": "none", "dimensions_of_bonding": 3, "is_polar": false, "nearest_neighbours_Å": {"Li–S": 2.72, "Dy–S": 2.73, "Tb–S": 2.74}, "neighbours": {"Li1": "6 S (2 at 2.73 and 4 at 2.74 Å) [LiS₆ octahedron]", "Li2": "6 S (2 at 2.72 and 4 at 2.74 Å) [LiS₆ octahedron]", "Tb": "6 S at 2.74 Å [TbS₆ octahedron]", "Dy": "6 S at 2.73 Å [DyS₆ octahedron]", "S1": "3 Li (1 at 2.73 and 2 at 2.74 Å), 2 Dy at 2.73 Å and 1 Tb at 2.74 Å", "S2": "3 Li (1 at 2.72 and 2 at 2.74 Å), 2 Dy at 2.73 Å and 1 Tb at 2.74 Å"}, "shortest_distances_of_other_pairs_Å": {"Li–Dy": 3.82, "Li–Tb": 3.82, "Li–Li": 3.9, "Dy–Dy": 3.91, "Tb–Dy": 3.91}, "lowest_mixture_of_other_formulas": [{"formula": "LiDyS2", "space_group": "R-3m", "share_of_atoms": 0.667, "formation_energy_eV_per_atom": -2.126, "structure_is_from": "the Materials Project"}, {"formula": "LiTbS2", "space_group": "R-3m", "share_of_atoms": 0.333, "formation_energy_eV_per_atom": -2.118, "structure_is_from": "the Materials Project"}], "energy_above_that_mixture_meV_per_atom": 0}, "notes_on_the_results": {"notes": ["Through its 6 S, each Li shares edges with 6 Li, 2 Tb and 4 Dy, and corners with 2 Tb and 4 Dy. Through its 6 S, Tb shares edges with 6 Li and 6 Dy, and corners with 6 Li. Through its 6 S, Dy shares edges with 6 Li, 3 Tb and 3 Dy, and corners with 6 Li.", "No moments survive from a start with parallel spins.", "The band gap is indirect, from a point near k = (0, 0.22, 0) to the zone-boundary point k = (0, 1, 0). The least direct gap lies at the zone-boundary point k = (0.5, 0.5, −0.5). Here k is in the reciprocal axes of the conventional cell."]}, "run_times": {"relaxation_and_ground_state": ["The learned potential PET-OMat, first guess at the structure, which DFT may not use (12 atoms): 8 s on 4 vCPUs (Intel Xeon).", "Our DFT code, r²SCAN single point, 2 runs (12 atoms): 27 s (180 k-points) and 31 s (36 k-points, spin-polarised) on 4 vCPUs (Intel Xeon).", "Our DFT code, r²SCAN relaxation (12 atoms, 36 k-points, 6 steps): 24 s on 4 vCPUs (Intel Xeon).", "Our DFT code, r²SCAN single point with band energies (12 atoms, 36 k-points, bands at 98 k-points): 4 s on 16 vCPUs (AMD EPYC).", "Our DFT code, r²SCAN single point with band energies, 2 runs (12 atoms, 36 k-points): 19 s (bands at 51 k-points) and 20 s (bands at 34 k-points) on 4 vCPUs (Intel Xeon).", "Together these used 9.7 vCPU-minutes."]}}